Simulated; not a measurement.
{"formula": "Fe2PdO5", "space_group": "C2/c", "property": "lattice thermal conductivity", "of": {"temperature_K": 600}, "method": {"name": "the phonons' Boltzmann equation with three-phonon, four-phonon and isotope scattering but none by spins, and wave-like tunnelling between branches, on forces from r²SCAN+U", "program": "The DFT code, phono3py 4.13 and FourPhonon 1.3, with our own scripts for the force constants", "known_error": "In our test of r²SCAN near 300 K on 44 crystals that are bonded in three dimensions, it lay typically 13% above single crystals' measured values and 50% above polycrystals', and one in ten was off by a factor of 2. None of those was a metal or a magnet, or held hydrogen."}, "notes": ["The crystal is taken as perfectly ordered, and any mixing of its elements on one kind of site, as in a solid solution, would usually lower the conductivity, and greatly if their masses differ widely.", "The conductivity is a mean over directions, for the perfect lattice as it is at 0 K, whether or not that survives to this temperature.", "The force constants were fitted to the forces in 46 randomly displaced supercells, with Born charges found by perturbation theory with PBEsol+U, on the crystal as relaxed in that, with a U of 3.5 eV on Fe.", "The forces are those of the antiferromagnetic state that was calculated, at 0 K. Heat that the spins carry is left out, and so is their scattering of phonons. That scattering would lower the lattice's part, above all where the spins are disordered. In our test at 300 K, MnF₂, MnO and MnTe, and NiO and Fe₂O₃ with a U, came out at 0.7 to 1.4 times their measured conductivities, but Cr₂O₃ at 3.4 times.", "The strongest bonds set the cubic forces' share, which says little of a loosely held atom.", "The carriers' medians are weighted by the heat that each mode carries, and that of the free path needn't be the product of the other two. These medians follow whichever modes still carry the heat, so more scattering can raise them.", "Branches are counted from the lowest at each wavevector.", "The phonons' mesh has 450 wavevectors, and a listed mode's share of the heat is that of all its equivalent wavevectors together. The modes nearest Γ also stand for the longer waves that the mesh misses, so their shares, and those of the lowest frequencies, depend on the mesh.", "Tunnelling between branches is in the conductivity, and is left out of the shares of the heat and of the medians.", "An element's sites are numbered in the order in which the structure lists them.", "The heat capacity and the diffusivity too are the vibrations' alone.", "Wavevectors q are in the reciprocal axes of the conventional cell.", "The remaining notes are on the crystal's structure and ground state.", "In our tests on oxides, the gap in r²SCAN with a U missed measured ones by 0.5 eV on average, and was about as often too wide as too narrow.", "r²SCAN+U can choose the wrong magnetic order, or give one to a crystal that really has none."], "structure": {"cell": {"a": 10.196, "b": 5.107, "c": 6.991, "beta": 111.29}, "sites": [["Fe", "8f", 0.1363, 0.4888, 0.2291], ["Pd", "4a", 0, 0, 0], ["O", "4e", 0, 0.8035, 0.25], ["O", "8f", 0.0824, 0.3408, 0.4529], ["O", "8f", 0.1876, 0.1559, 0.151]], "relaxed_in": "r²SCAN+U (U = 2.5 eV on Fe)", "starting_structure": "a calculated one from the Open Quantum Materials Database"}, "values": {"conductivity_W_per_m_K": 4.9, "conductivity_by_axis_W_per_m_K": {"a": 4.6, "b": 5.0, "c": 5.3}, "isotopically_pure_conductivity_W_per_m_K": 4.9, "conductivity_in_100_nm_grains_W_per_m_K": 3.8, "conductivity_by_axis_within_one_100_nm_grain_W_per_m_K": {"a": 3.3, "b": 3.9, "c": 4.1}, "frequency_below_which_heat_is_carried_in_100_nm_grains_cm-1": {"50%": 89, "90%": 246}, "percent_of_heat_by_the_lowest_three_branches_in_100_nm_grains": 72, "lattice_thermal_diffusivity_mm2_per_s": 1.4, "isochoric_heat_capacity_MJ_per_m3_K": 3.6, "heat_carriers": {"median_free_path_nm": 23, "median_speed_km_per_s": 3.4, "median_lifetime_ps": 5.3, "percent_of_heat_capacity_that_carries_half_the_heat": 0.54}, "frequency_below_which_heat_is_carried_cm-1": {"50%": 74, "90%": 221}, "percent_of_heat_by_frequency_cm-1": {"0 to 50": 22, "50 to 100": 45, "100 to 150": 16, "150 to 200": 5, "200 to 250": 5, "250 to 300": 2, "over 300": 5}, "percent_of_heat_by_branch": {"1": 29, "2": 27, "3": 23, "4": 2, "5": 2, "6": 1, "7 to 48": 16}, "modes_that_carry_the_most_heat": [{"branch": 1, "at": "q = (1/5, 0, 0)", "equivalent_wavevectors": 2, "frequency_cm-1": 21, "speed_km_per_s": 3.1, "lifetime_ps": 110, "percent_of_heat": 4.1}, {"branch": 3, "at": "q = (1/5, 1/9, 0)", "equivalent_wavevectors": 4, "frequency_cm-1": 73, "speed_km_per_s": 6.9, "lifetime_ps": 8.0, "percent_of_heat": 2.8}, {"branch": 3, "at": "q = (0, 0, 1/5)", "equivalent_wavevectors": 2, "frequency_cm-1": 73, "speed_km_per_s": 6.9, "lifetime_ps": 10.0, "percent_of_heat": 2.6}, {"branch": 2, "at": "q = (0, 1/9, 1/5)", "equivalent_wavevectors": 4, "frequency_cm-1": 52, "speed_km_per_s": 4.0, "lifetime_ps": 19, "percent_of_heat": 2.6}, {"branch": 3, "at": "q = (0, 1/9, 0)", "equivalent_wavevectors": 2, "frequency_cm-1": 54, "speed_km_per_s": 7.3, "lifetime_ps": 12, "percent_of_heat": 2.6}, {"branch": 1, "at": "q = (1/5, 0, −1/5)", "equivalent_wavevectors": 2, "frequency_cm-1": 32, "speed_km_per_s": 3.5, "lifetime_ps": 33, "percent_of_heat": 2.2}, {"branch": 1, "at": "q = (1/5, 1/9, −1/5)", "equivalent_wavevectors": 4, "frequency_cm-1": 40, "speed_km_per_s": 3.3, "lifetime_ps": 23, "percent_of_heat": 2.0}, {"branch": 2, "at": "q = (0, 1/9, 0)", "equivalent_wavevectors": 2, "frequency_cm-1": 28, "speed_km_per_s": 3.8, "lifetime_ps": 34, "percent_of_heat": 2.0}], "heat_capacity_weighted_anharmonic_linewidth_percent_of_frequency": 3.4, "cubic_forces_at_classical_thermal_displacements_percent_of_harmonic": 20, "four_phonon_percent_of_heat_carrying_phonons_scattering": 12, "tunnelling_percent_of_conductivity": 14}, "ground_state": {"method": "r²SCAN+U", "program": "dft", "energy_above_hull_meV_per_atom": 4, "magnetic_order": "antiferromagnetic"}, "notes_on_the_results": {"notes": ["The conductivity would be 12% higher without four-phonon scattering, and unchanged in the relaxation-time approximation.", "Our own correction for the longest sound waves, which phono3py's mesh samples poorly, gives 14% of the conductivity.", "The grains' walls are taken to scatter every phonon. The conductivity in grains includes 0.68 W/(m K) of tunnelling, which was calculated again with the walls' scattering added to the modes' widths. The values by axis within one grain include tunnelling.", "Tunnelling isn't calculated again for the mean values without four-phonon scattering and with one isotope of each element, but is held at 0.68 W/(m K).", "By the fitted force constants, the lowest optical mode at Γ is 142 cm⁻¹, with 84% of its kinetic energy on Fe and 16% on O (11% on O3); and the lowest mode of the waves that double the cell, at the zone-boundary point q = (1, 0, 0), is 75 cm⁻¹, moving the atoms mostly along c, with 47% of its kinetic energy on Fe, 34% on Pd and 19% on O. A mode can be low because its atoms are heavy, so these shares needn't show which atom is held most loosely.", "A separate calculation of its harmonic spectrum, by frozen waves, found no imaginary mode at its own wavevectors."]}, "run_times": {"this_property": ["Drawing of randomly displaced supercells: 4 s on 4 vCPUs (AMD EPYC).", "r²SCAN+U single point, 50 runs (spin-polarised): from 42 s (96 atoms, 2×2×2 k-mesh) to 6.8 min (160 atoms, 12 k-points) on 16 vCPUs, summing to 2.0 h.", "PBEsol+U single point (32 atoms, 36 k-points, spin-polarised): 22 s on 4 vCPUs (AMD EPYC).", "PBEsol+U single point, 2 runs (32 atoms, spin-polarised): 33 s (120 k-points) and 72 s (144 k-points) on 16 vCPUs (Intel Xeon).", "PBEsol+U relaxation (32 atoms, 60 k-points, spin-polarised, 5 steps): 35 s on 16 vCPUs (Intel Xeon).", "PBEsol+U single point with band energies, 3 runs (32 atoms, 120 k-points, spin-polarised): from 24 s (bands at 30 k-points) to 3.1 min (bands at 126 k-points) on 16 vCPUs, summing to 4.2 min.", "PBEsol+U DFPT permittivity and Born charges with their ground state (32 atoms, 120 k-points, further k-points of its own for the field's response, spin-polarised): 7.3 min on 16 vCPUs (Intel Xeon).", "phono3py and FourPhonon, phonon Boltzmann transport with three-phonon scattering and randomly sampled four-phonon processes, after a fit of force constants to given forces (16 atoms, 450 three-phonon q-points): 5.8 min on 16 vCPUs (AMD EPYC).", "Together these used 37 vCPU-hours."]}}